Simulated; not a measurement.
{"formula": "GaF3", "space_group": "R-3c", "property": "Seebeck coefficient against doping and temperature", "of": {"carriers": "holes"}, "method": {"name": "Boltzmann equation at a constant relaxation time, on HSE06's bands with spin–orbit coupling, as our own script fitted them to its levels and r²SCAN's", "program": "The DFT code and BoltzTraP2 26.3.1"}, "notes": ["BoltzTraP2 interpolated the bands from 103 k-points that symmetry leaves distinct, and misses further points near the edges by about 1 meV.", "Each mass is that of one parabolic band with as many holes and the same conductivity or Seebeck coefficient.", "The values without an axis are for grains of all orientations side by side.", "While one sign of carrier conducts, the coefficient depends on how the relaxation time changes with energy, and not on its length. The second set of values has scattering in proportion to the density of states, which in doped crystals missed measurements by more, nearly always falling short, and sometimes had the wrong sign.", "Doping only moves the Fermi level in the static crystal's bands, which is crude at 10²¹ per cm³. Phonon drag and polarons are left out, and whether the crystal can be so doped or so heated isn't calculated.", "The remaining notes are on the crystal's structure and ground state.", "The gap of a halide in r²SCAN is typically 25 to 35% too narrow, by our tests."], "caution": "Some of these results are doubtful; see the notes after them.", "structure": {"cell": {"a": 4.936, "c": 13.1}, "sites": [["Ga", "6b", 0, 0, 0], ["F", "18e", 0.3805, 0, 0.25]], "relaxed_in": "r²SCAN", "starting_structure": "a measured one from the Crystallography Open Database"}, "values": {"net_doping_per_cm3": [1e+18, 1e+19, 1e+20, 1e+21], "seebeck_coefficient_microvolt_per_K": {"300 K": [858, 660, 462, 266], "600 K": [913, 715, 517, 318], "900 K": [945, 747, 549, 350]}, "seebeck_coefficient_with_scattering_by_density_of_states_microvolt_per_K": {"300 K": [818, 619, 422, 229], "600 K": [890, 692, 493, 296], "900 K": [926, 729, 530, 332]}, "seebeck_coefficient_by_axis_microvolt_per_K": {"a": {"300 K": [865, 666, 468, 271], "600 K": [915, 716, 518, 319], "900 K": [945, 747, 549, 350]}, "c": {"300 K": [849, 651, 452, 257], "600 K": [911, 713, 514, 316], "900 K": [945, 748, 549, 351]}}, "conductivity_over_relaxation_time_1e18_per_ohm_m_s": {"300 K": [0.0034, 0.034, 0.34, 3.4], "600 K": [0.0026, 0.026, 0.26, 2.5], "900 K": [0.002, 0.02, 0.2, 1.9]}, "conductivity_over_relaxation_time_by_axis_1e18_per_ohm_m_s": {"a": {"300 K": [0.0031, 0.031, 0.31, 3.0], "600 K": [0.0024, 0.024, 0.24, 2.3], "900 K": [0.0018, 0.018, 0.18, 1.8]}, "c": {"300 K": [0.0042, 0.042, 0.41, 4.0], "600 K": [0.003, 0.03, 0.3, 2.9], "900 K": [0.0023, 0.023, 0.23, 2.2]}}, "fermi_level_below_the_valence_band_top_eV": {"300 K": [-0.2, -0.14, -0.08, -0.02], "600 K": [-0.45, -0.33, -0.21, -0.09], "900 K": [-0.72, -0.54, -0.37, -0.18]}, "conductivity_mass_in_electron_masses": {"300 K": [8.2, 8.2, 8.2, 8.4], "600 K": [11, 11, 11, 11], "900 K": [14, 14, 14, 15]}, "seebeck_mass_in_electron_masses": {"300 K": [17, 17, 17, 17], "600 K": [13, 13, 13, 13], "900 K": [11, 11, 11, 11]}, "highest_power_factor_over_relaxation_time_1e10_W_per_m_K2_s": {"300 K": 24, "600 K": 26, "900 K": 24}, "doping_at_that_power_factor_per_cm3": {"300 K": 1e+21, "600 K": 1e+21, "900 K": 1e+21}, "seebeck_coefficient_at_that_power_factor_microvolt_per_K": {"300 K": 266, "600 K": 318, "900 K": 350}, "gap_of_these_bands_eV": 7.75}, "ground_state": {"method": "r²SCAN", "program": "dft", "energy_above_hull_meV_per_atom": 0, "magnetic_order": "none"}, "notes_on_the_results": {"notes": ["The holes are so heavy that they may hop rather than move in bands, which the calculation assumes.", "The bands are r²SCAN's, corrected by a fit to HSE06's own levels at 56 k-points. Near the edges the fit misses a point that is left out of it by about 4 meV, on average.", "The bands have a gap of 7.75 eV, against a gap of 6.22 eV in r²SCAN with spin–orbit coupling.", "Within 0.3 eV of their top, the valence bands have maxima at Γ (one valley), at the zone-boundary point k = (0, 0.5, 1) (3 valleys, 0.01 eV lower), at Γ (one valley, 0.04 eV lower), at the zone-boundary point k = (0, 0, 1.5) (one valley, 0.16 eV lower) and further off at other points. Here k is in the reciprocal axes of the conventional cell. Valleys with a barrier of under 15 meV between them count as one.", "The highest power factor is sought among the dopings of 10¹⁷ to 10²¹ per cm³ that give the coefficient the carriers' own sign, and leave the Fermi level within 0.5 eV of the gap. At 300, 600 and 900 K it is still rising at one of those limits."], "on_the_method": {"known_error": "In our only tests with gaps over 1 eV in r²SCAN, on three oxides and TiCoSb, whose gaps reach 2.2 eV, it fell short of all 14 measured coefficients, typically by a third."}}, "run_times": {"this_property": ["r²SCAN+SOC single point with band energies, 2 runs (8 atoms, 100 k-points): 6 s (bands at 46 k-points) and 7 s (bands at 49 k-points) on 16 vCPUs (AMD EPYC).", "r²SCAN+SOC single point with band energies, 3 runs (8 atoms, 100 k-points): from 10 s (bands at 18 k-points) to 12 s (bands at 22 k-points) on 4 vCPUs (AMD EPYC), summing to 34 s.", "Gaussian-process model of a hybrid's correction to the bands, 3 runs: 2 s each on 4 vCPUs (AMD EPYC), summing to 6 s.", "HSE06+SOC single point with band energies, 2 runs (8 atoms, 4×4×4 k-mesh, light settings): 51 s (bands at 24 k-points) and 54 s (bands at 19 k-points) on 16 vCPUs (AMD EPYC).", "BoltzTraP2, band interpolation and Boltzmann transport (8 atoms, 11 bands, 103 irreducible k-points): 11 s on 4 vCPUs (AMD EPYC).", "BoltzTraP2, band interpolation and search for valleys (8 atoms, 11 bands, 103 irreducible k-points): 4 s on 4 vCPUs (AMD EPYC).", "Together these used 35 vCPU-minutes."]}}